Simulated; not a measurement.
{"series": "GaN with 6 Ca on cation sites and 6 X on cation sites, in a cell of 48 formula units, stress-free", "what_changes": "the element X", "about": "These values are gathered from the members' own records, and the series may have further members that aren't given here. A pair of members is compared in the methods that have both. The methods disagree on it if two put it in opposite orders, each by more than any stated margin, and it's otherwise too close to tell if one is within that margin. Signs are counted likewise. A percentage is null where the mean size is within the margin. Agreement between methods doesn't show that they're right.", "quantities": [{"quantity": "the rock salt phase's energy over the wurtzite phase's, in meV per formula unit", "methods_and_checks": ["DFT, from structures that the learned potential PET-MAD proposed. Each semilocal functional has its own relaxations, and any other method is a single point on those of r²SCAN+rVV10. Rock salt's cations are always quasi-random. The nearest checks against measurements follow, for r²SCAN+rVV10. The dopant's share past which rock salt is lower than wurtzite, against where it first appears in films: 33% off on 4 values (mark 25%). This missed our marks. It's 49% against 35 to 40% in AlScN, 37% against 58% in ZnMgO, and 19% against 30% in AlCrN."], "members": [{"member": "Ti", "note": "Its own record lists a doubt. In r²SCAN, the rock salt phase distorted past our own limit of 0.40 Å rms.", "r²SCAN+rVV10": 504.9, "PBEsol": 470.8, "LDA": 473.4, "HSE06": 562.0}, {"member": "Zr", "note": "Its own record lists a doubt. In r²SCAN, the rock salt phase distorted past our own limit of 0.40 Å rms. In PBEsol, the rock salt phase distorted past our own limit of 0.40 Å rms. In LDA, the rock salt phase distorted past our own limit of 0.40 Å rms.", "r²SCAN+rVV10": 463.2, "HSE06": 515.9}, {"member": "Hf", "note": "Its own record lists a doubt. In r²SCAN, the rock salt phase distorted past our own limit of 0.40 Å rms. In PBEsol, the rock salt phase distorted past our own limit of 0.40 Å rms.", "r²SCAN+rVV10": 463.8, "LDA": 434.9, "HSE06": 516.1}, {"member": "Si", "note": "No value, as the rock salt phase distorted past our own limit of 0.40 Å rms."}, {"member": "Ge", "note": "Its own record lists a doubt. In r²SCAN, the rock salt phase distorted past our own limit of 0.40 Å rms. In PBEsol, the rock salt phase distorted past our own limit of 0.40 Å rms. In LDA, the rock salt phase distorted past our own limit of 0.40 Å rms.", "r²SCAN+rVV10": 644.9, "HSE06": 701.5}, {"member": "Sn", "note": "Its own record lists a doubt. In r²SCAN, the rock salt phase distorted past our own limit of 0.40 Å rms.", "r²SCAN+rVV10": 558.0, "PBEsol": 529.1, "LDA": 536.1, "HSE06": 624.5}], "agreement": {"margin": 2.0, "all methods": {"on_each_member's_sign": {"agree": 5, "disagree": 0}, "on_each_pair's_order": {"agree": 9, "disagree": 0, "too_close_to_tell": 1}}, "HSE06 against r²SCAN+rVV10": {"on_each_member's_sign": {"agree": 5, "disagree": 0}, "on_each_pair's_order": {"agree": 9, "disagree": 0, "too_close_to_tell": 1}, "mean_difference": 57.0, "mean_absolute_difference_as_percent_of_the_mean_size": 10.8, "mean_absolute_difference_in_changes_between_members_as_percent_of_their_mean_size": 7.2}, "LDA against r²SCAN+rVV10": {"on_each_member's_sign": {"agree": 3, "disagree": 0}, "on_each_pair's_order": {"agree": 3, "disagree": 0}, "mean_difference": -27.4, "mean_absolute_difference_as_percent_of_the_mean_size": 5.4, "mean_absolute_difference_in_changes_between_members_as_percent_of_their_mean_size": 10.2}, "PBEsol against r²SCAN+rVV10": {"on_each_member's_sign": {"agree": 2, "disagree": 0}, "on_each_pair's_order": {"agree": 1, "disagree": 0}, "mean_difference": -31.5, "mean_absolute_difference_as_percent_of_the_mean_size": 5.9, "mean_absolute_difference_in_changes_between_members_as_percent_of_their_mean_size": 9.8}}}, {"quantity": "the wurtzite phase's gap, in eV", "methods_and_checks": ["DFT, from structures that the learned potential PET-MAD proposed. Each semilocal functional has its own relaxations, and any other method is a single point on those of r²SCAN+rVV10. The gap counts a defect's level. The nearest checks against measurements follow. The HSE06 gap, against AlScN, AlBN, AlYN and ZnMgO films: 12% off on 13 values (mark 10%); the changes are 39% off; 7 of 8 go the right way. This missed our marks."], "members": [{"member": "Ti", "r²SCAN+rVV10": 1.64, "r²SCAN": 1.64, "PBEsol": 1.4, "LDA": 1.37, "HSE06": 2.53}, {"member": "Zr", "r²SCAN+rVV10": 1.59, "r²SCAN": 1.59, "PBEsol": 1.2, "LDA": 1.36, "HSE06": 2.4}, {"member": "Hf", "r²SCAN+rVV10": 1.57, "r²SCAN": 1.57, "PBEsol": 1.17, "LDA": 1.35, "HSE06": 2.39}, {"member": "Si", "r²SCAN+rVV10": 1.71, "r²SCAN": 1.7, "PBEsol": 1.3, "LDA": 1.52, "HSE06": 2.6}, {"member": "Ge", "r²SCAN+rVV10": 1.33, "r²SCAN": 1.31, "PBEsol": 0.93, "LDA": 1.13, "HSE06": 2.21}, {"member": "Sn", "r²SCAN+rVV10": 0.83, "r²SCAN": 0.83, "PBEsol": 0.47, "LDA": 0.6, "HSE06": 1.65}], "agreement": {"margin": 0.03, "all methods": {"on_each_member's_sign": {"agree": 6, "disagree": 0}, "on_each_pair's_order": {"agree": 11, "disagree": 1, "too_close_to_tell": 3}}, "r²SCAN against r²SCAN+rVV10": {"on_each_member's_sign": {"agree": 6, "disagree": 0}, "on_each_pair's_order": {"agree": 14, "disagree": 0, "too_close_to_tell": 1}, "mean_difference": -0.005, "mean_absolute_difference_as_percent_of_the_mean_size": 0.3, "mean_absolute_difference_in_changes_between_members_as_percent_of_their_mean_size": 2.4}, "PBEsol against r²SCAN+rVV10": {"on_each_member's_sign": {"agree": 6, "disagree": 0}, "on_each_pair's_order": {"agree": 13, "disagree": 1, "too_close_to_tell": 1}, "mean_difference": -0.367, "mean_absolute_difference_as_percent_of_the_mean_size": 25.4, "mean_absolute_difference_in_changes_between_members_as_percent_of_their_mean_size": 18.3}, "LDA against r²SCAN+rVV10": {"on_each_member's_sign": {"agree": 6, "disagree": 0}, "on_each_pair's_order": {"agree": 12, "disagree": 0, "too_close_to_tell": 3}, "mean_difference": -0.223, "mean_absolute_difference_as_percent_of_the_mean_size": 15.5, "mean_absolute_difference_in_changes_between_members_as_percent_of_their_mean_size": 9.3}, "HSE06 against r²SCAN+rVV10": {"on_each_member's_sign": {"agree": 6, "disagree": 0}, "on_each_pair's_order": {"agree": 14, "disagree": 0, "too_close_to_tell": 1}, "mean_difference": 0.852, "mean_absolute_difference_as_percent_of_the_mean_size": 58.9, "mean_absolute_difference_in_changes_between_members_as_percent_of_their_mean_size": 12.5}}}, {"quantity": "the barrier to uniform reversal by the layered hexagonal structure, in meV per formula unit", "methods_and_checks": ["DFT, from structures that the learned potential PET-MAD proposed. Each semilocal functional has its own relaxations, and any other method is a single point on those of r²SCAN+rVV10. A barrier is its top over the starting state, so it leaves out the larger climb from any lower structure on the way. Barriers have no measured values. The nearest checks against measurements follow, for r²SCAN+rVV10. The steepest slope of a uniform reversal's energy against its polarisation, in stress-free cells, against alloy films' coercive fields: 4.0 times as large on 9 values (mark 50%). This missed our marks. In clamped AlScN it's 6 times. Films switch by nuclei and moving walls. That slope's relative changes, against those of coercive fields: the changes are 39% off; 12 of 14 go the right way. This met our marks."], "members": [{"member": "Ti", "r²SCAN+rVV10": 299.9, "r²SCAN": 310.0, "PBEsol": 277.2, "LDA": 281.2, "HSE06": 311.1}, {"member": "Zr", "r²SCAN+rVV10": 277.0, "r²SCAN": 286.5, "PBEsol": 254.7, "LDA": 259.4, "HSE06": 283.9}, {"member": "Hf", "r²SCAN+rVV10": 278.3, "r²SCAN": 288.2, "PBEsol": 257.5, "LDA": 262.5, "HSE06": 285.7}, {"member": "Si", "r²SCAN+rVV10": 414.2, "r²SCAN": 421.3, "PBEsol": 379.4, "LDA": 389.4, "HSE06": 420.1}, {"member": "Ge", "r²SCAN+rVV10": 398.8, "r²SCAN": 408.0, "PBEsol": 370.3, "LDA": 380.2, "HSE06": 408.9}, {"member": "Sn", "r²SCAN+rVV10": 345.4, "r²SCAN": 354.7, "PBEsol": 325.9, "LDA": 334.2, "HSE06": 356.4}], "agreement": {"margin": 2.0, "all methods": {"on_each_member's_sign": {"agree": 6, "disagree": 0}, "on_each_pair's_order": {"agree": 14, "disagree": 0, "too_close_to_tell": 1}}, "r²SCAN against r²SCAN+rVV10": {"on_each_member's_sign": {"agree": 6, "disagree": 0}, "on_each_pair's_order": {"agree": 14, "disagree": 0, "too_close_to_tell": 1}, "mean_difference": 9.18, "mean_absolute_difference_as_percent_of_the_mean_size": 2.7, "mean_absolute_difference_in_changes_between_members_as_percent_of_their_mean_size": 1.6}, "PBEsol against r²SCAN+rVV10": {"on_each_member's_sign": {"agree": 6, "disagree": 0}, "on_each_pair's_order": {"agree": 14, "disagree": 0, "too_close_to_tell": 1}, "mean_difference": -24.8, "mean_absolute_difference_as_percent_of_the_mean_size": 7.4, "mean_absolute_difference_in_changes_between_members_as_percent_of_their_mean_size": 9.1}, "LDA against r²SCAN+rVV10": {"on_each_member's_sign": {"agree": 6, "disagree": 0}, "on_each_pair's_order": {"agree": 14, "disagree": 0, "too_close_to_tell": 1}, "mean_difference": -17.8, "mean_absolute_difference_as_percent_of_the_mean_size": 5.3, "mean_absolute_difference_in_changes_between_members_as_percent_of_their_mean_size": 7.1}, "HSE06 against r²SCAN+rVV10": {"on_each_member's_sign": {"agree": 6, "disagree": 0}, "on_each_pair's_order": {"agree": 14, "disagree": 0, "too_close_to_tell": 1}, "mean_difference": 8.75, "mean_absolute_difference_as_percent_of_the_mean_size": 2.6, "mean_absolute_difference_in_changes_between_members_as_percent_of_their_mean_size": 3.8}}}, {"quantity": "the barrier on the lowest free path found, in meV per formula unit", "methods_and_checks": ["DFT, from structures that the learned potential PET-MAD proposed. Each semilocal functional has its own relaxations, and any other method is a single point on those of r²SCAN+rVV10. A barrier is its top over the starting state, so it leaves out the larger climb from any lower structure on the way. On a free path the rows of atoms needn't reverse in step, so its barrier depends on the cell's size. The main method is r²SCAN+rVV10. The other methods have only the saddle that is highest in the main one. Barriers have no measured values. The nearest checks against measurements follow, for r²SCAN+rVV10. The steepest slope of a uniform reversal's energy against its polarisation, in stress-free cells, against alloy films' coercive fields: 4.0 times as large on 9 values (mark 50%). This missed our marks. In clamped AlScN it's 6 times. Films switch by nuclei and moving walls. That slope's relative changes, against those of coercive fields: the changes are 39% off; 12 of 14 go the right way. This met our marks."], "members": [{"member": "Ti", "r²SCAN+rVV10": 79.2, "r²SCAN": 75.4, "PBEsol": 74.0, "LDA": 78.1, "HSE06": 73.8}, {"member": "Zr", "r²SCAN+rVV10": 75.5, "r²SCAN": 71.9, "PBEsol": 69.2, "LDA": 73.9, "HSE06": 69.7}, {"member": "Hf", "r²SCAN+rVV10": 75.2, "r²SCAN": 71.7, "PBEsol": 69.1, "LDA": 73.8, "HSE06": 69.8}, {"member": "Si", "r²SCAN+rVV10": 89.3, "r²SCAN": 85.1, "PBEsol": 83.8, "LDA": 89.3, "HSE06": 83.1}, {"member": "Ge", "r²SCAN+rVV10": 83.3, "r²SCAN": 78.9, "PBEsol": 77.3, "LDA": 82.1, "HSE06": 75.9}, {"member": "Sn", "r²SCAN+rVV10": 83.1, "r²SCAN": 79.6, "PBEsol": 77.4, "LDA": 81.8, "HSE06": 78.7}], "agreement": {"margin": 2.0, "all methods": {"on_each_member's_sign": {"agree": 6, "disagree": 0}, "on_each_pair's_order": {"agree": 13, "disagree": 0, "too_close_to_tell": 2}}, "r²SCAN against r²SCAN+rVV10": {"on_each_member's_sign": {"agree": 6, "disagree": 0}, "on_each_pair's_order": {"agree": 13, "disagree": 0, "too_close_to_tell": 2}, "mean_difference": -3.83, "mean_absolute_difference_as_percent_of_the_mean_size": 4.7, "mean_absolute_difference_in_changes_between_members_as_percent_of_their_mean_size": 7.0}, "PBEsol against r²SCAN+rVV10": {"on_each_member's_sign": {"agree": 6, "disagree": 0}, "on_each_pair's_order": {"agree": 13, "disagree": 0, "too_close_to_tell": 2}, "mean_difference": -5.8, "mean_absolute_difference_as_percent_of_the_mean_size": 7.2, "mean_absolute_difference_in_changes_between_members_as_percent_of_their_mean_size": 7.8}, "LDA against r²SCAN+rVV10": {"on_each_member's_sign": {"agree": 6, "disagree": 0}, "on_each_pair's_order": {"agree": 13, "disagree": 0, "too_close_to_tell": 2}, "mean_difference": -1.1, "mean_absolute_difference_as_percent_of_the_mean_size": 1.4, "mean_absolute_difference_in_changes_between_members_as_percent_of_their_mean_size": 9.2}, "HSE06 against r²SCAN+rVV10": {"on_each_member's_sign": {"agree": 6, "disagree": 0}, "on_each_pair's_order": {"agree": 13, "disagree": 0, "too_close_to_tell": 2}, "mean_difference": -5.77, "mean_absolute_difference_as_percent_of_the_mean_size": 7.1, "mean_absolute_difference_in_changes_between_members_as_percent_of_their_mean_size": 18.2}}}, {"quantity": "the polarisation that reverses by the layered hexagonal structure, in μC/cm²", "methods_and_checks": ["DFT, from structures that the learned potential PET-MAD proposed. Each semilocal functional has its own relaxations, and any other method is a single point on those of r²SCAN+rVV10. The nearest checks against measurements follow, for r²SCAN+rVV10. The polarisation, against the remanent one of AlScN, AlBN, AlYN, AlGdN, GaScN and ZnMgO films: 7% off on 15 values (mark 10%); the changes are 37% off; 6 of 6 go the right way. This met our marks."], "members": [{"member": "Ti", "r²SCAN+rVV10": 124.2, "r²SCAN": 123.8, "PBEsol": 124.1, "LDA": 126.4}, {"member": "Zr", "r²SCAN+rVV10": 117.6, "r²SCAN": 117.4, "PBEsol": 117.7, "LDA": 119.6}, {"member": "Hf", "r²SCAN+rVV10": 118.6, "r²SCAN": 118.3, "PBEsol": 118.6, "LDA": 120.7}, {"member": "Si", "r²SCAN+rVV10": 129.9, "r²SCAN": 129.2, "PBEsol": 129.5, "LDA": 132.1}, {"member": "Ge", "r²SCAN+rVV10": 127.7, "r²SCAN": 127.0, "PBEsol": 127.3, "LDA": 129.9}, {"member": "Sn", "r²SCAN+rVV10": 122.4, "r²SCAN": 121.8, "PBEsol": 122.2, "LDA": 124.6}], "agreement": {"margin": 0.3, "all methods": {"on_each_member's_sign": {"agree": 6, "disagree": 0}, "on_each_pair's_order": {"agree": 15, "disagree": 0}}, "r²SCAN against r²SCAN+rVV10": {"on_each_member's_sign": {"agree": 6, "disagree": 0}, "on_each_pair's_order": {"agree": 15, "disagree": 0}, "mean_difference": -0.483, "mean_absolute_difference_as_percent_of_the_mean_size": 0.4, "mean_absolute_difference_in_changes_between_members_as_percent_of_their_mean_size": 4.3}, "PBEsol against r²SCAN+rVV10": {"on_each_member's_sign": {"agree": 6, "disagree": 0}, "on_each_pair's_order": {"agree": 15, "disagree": 0}, "mean_difference": -0.167, "mean_absolute_difference_as_percent_of_the_mean_size": 0.2, "mean_absolute_difference_in_changes_between_members_as_percent_of_their_mean_size": 4.2}, "LDA against r²SCAN+rVV10": {"on_each_member's_sign": {"agree": 6, "disagree": 0}, "on_each_pair's_order": {"agree": 15, "disagree": 0}, "mean_difference": 2.15, "mean_absolute_difference_as_percent_of_the_mean_size": 1.7, "mean_absolute_difference_in_changes_between_members_as_percent_of_their_mean_size": 1.4}}}]}